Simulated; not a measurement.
{"formula": "YRh", "space_group": "Pm-3m", "property": "relaxed structure and ground state", "method": {"name": "r²SCAN+rVV10", "program": "dft", "in_general": "The crystal is relaxed with density functional theory in a plane-wave PAW code, using r²SCAN+rVV10, with spin. That is r²SCAN, a meta-GGA functional, with the nonlocal rVV10 term for dispersion forces. DFT starts from a learned potential's guess (PET-MAD or PET-OMat) where that lies near the starting structure, and from the starting structure too where the guess goes far. A few collinear magnetic orders are tried wherever a moment survives, and the relaxation keeps the starting symmetry unless such an order lowers it. All this is at 0 K, for perfectly ordered crystals, without zero-point energy, spin–orbit coupling or a Hubbard U."}, "values": {"volume_Å3_per_atom": 19.69, "density_g_per_cm3": 8.09, "formation_energy_eV_per_atom": -0.862, "cohesive_energy_eV_per_atom": 5.95, "band_gap_eV": 0.0, "magnetic_order": "none"}, "structure": {"cell": {"a": 3.402}, "sites": [["Y", "1a", 0, 0, 0], ["Rh", "1b", 0.5, 0.5, 0.5]], "relaxed_in": "r²SCAN+rVV10", "starting_structure": "a measured one from the Crystallography Open Database", "before_relaxation": {"space_group": "Pm-3m", "cell": {"a": 3.407}, "sites": [["Y", "1a", 0, 0, 0], ["Rh", "1b", 0.5, 0.5, 0.5]]}}, "measured": ["Measured at an unlisted temperature: a = 3.407 Å (Dwight et al., Acta Crystallographica 18, 835, 1965; COD 2310893). The relaxed volume is 0.4% smaller."], "notes_on_the_results": {"notes": ["Relaxed YRh: space group Pm-3m, 2 atoms in the primitive cell, 19.69 Å³ per atom, 8.09 g/cm³", "Neighbours: Y has 8 Rh at 2.95 Å and 6 Y at 3.40 Å. Rh has 8 Y at 2.95 Å and 6 Rh at 3.40 Å.", "Formation energy: −0.862 eV per atom, from hcp Y (space group P6_3/mmc, ferromagnetic in r²SCAN+rVV10, unlike the real metal; the moments lower it by about 40 meV per atom) and fcc Rh (space group Fm-3m).", "Cohesive energy: 5.95 eV per atom, from free atoms. The elements' own are Y 4.34, Rh 5.82. The calculated values leave out spin–orbit coupling.", "Magnetism: no moments. No lower state came from starting with parallel spins. The first, coarse run had moments, which died in the relaxation.", "Band gap (r²SCAN+rVV10): none, so it is a metal. The density of states at the Fermi level, averaged over about 0.1 eV, is 0.43 per eV per atom."]}, "run_times": {"this_calculation": ["r²SCAN+rVV10 single point, 4 runs (2 atoms): from 3 s (256 k-points, spin-polarised) to 3 s (1,372 k-points, spin-polarised, light settings) on 4 vCPUs (AMD EPYC), summing to 12 s.", "r²SCAN+rVV10 relaxation, 3 runs (2 atoms, 4 steps): from 6 s (2,916 k-points, spin-polarised) to 6 s (5,324 k-points) on 4 vCPUs (AMD EPYC), summing to 18 s.", "r²SCAN+rVV10 single point with band energies (2 atoms, 1,024 k-points, bands at 190 k-points): 3 s on 4 vCPUs (AMD EPYC).", "Together these used 2.2 vCPU-minutes."]}}